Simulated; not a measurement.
{"formula": "Pd8Pt2Cu", "space_group": "C2/m", "property": "Bader charges", "method": {"name": "r²SCAN, with Bader's analysis of the density", "program": "our DFT code", "known_error": "In our tests on over 100 crystals, our DFT code's and VASP's mean charges of an element differed by 0.01 e in the median, and by about 0.3 e at most, in perchlorates, where our DFT code's match a calculation with all the electrons."}, "notes": ["Sites are numbered by element in the order of the structure's list, and are given only where an element's atoms differ by 0.05 e or more.", "A Bader charge is not an oxidation state: in a salt it's usually smaller, and in an alloy it also counts how the atoms share the space.", "Our own script averages the atoms' charges, and gives any maximum of the density on a bond between two like atoms of a non-metal or metalloid to those atoms.", "Electrons between the atoms, as in an electride, count as an atom's unless the density has a maximum there.", "The values leave out spin–orbit coupling."], "caution": "The crystal's structure or ground state is in some doubt; see the notes after the results.", "structure": {"cell": {"a": 14.025, "b": 3.895, "c": 6.133, "beta": 105.08}, "sites": [["Pd", "4i", 0.0894, 0, 0.4465], ["Pd", "4i", 0.18, 0, 0.9088], ["Pd", "4i", 0.3659, 0, 0.8236], ["Pd", "4i", 0.4559, 0, 0.2691], ["Pt", "4i", 0.2745, 0, 0.3664], ["Cu", "2a", 0, 0, 0]], "relaxed_in": "r²SCAN", "starting_structure": "a calculated one from the Alexandria database"}, "values": {"mean_charges_e": {"Pd": 0.0, "Pt": -0.17, "Cu": 0.3}, "charges_of_unlike_sites_e": {"Pd1": 0.03, "Pd2": 0.02, "Pd3": 0.0, "Pd4": -0.03}, "mean_basin_volumes_Å3": {"Pd": 14.7, "Pt": 16.5, "Cu": 11.2}}, "ground_state": {"method": "r²SCAN", "program": "our DFT code", "energy_above_hull_meV_per_atom": 16, "magnetic_order": "ferromagnetic", "kind_of_order_is_decided_in_this_method": false}, "notes_on_the_results": {"notes": ["The remaining notes are on the crystal's structure and ground state.", "The magnetic order is undecided, since the lowest states are too close to rank with confidence. DFT often gives a metal weak moments that the real one lacks, so this one's may not be real.", "The moments vanish in a run with spin–orbit coupling, so the magnetic order that is given may exist only without it."]}, "run_times": {"this_property": ["Our DFT code, r²SCAN single point with Bader charges (11 atoms, 600 k-points, spin-polarised): 80 s on 16 vCPUs (AMD EPYC)."]}}